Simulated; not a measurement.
{"formula": "Lu13Ni6In", "space_group": "R-3m", "property": "Bader charges", "method": {"name": "r²SCAN, with Bader's analysis of the density", "program": "our DFT code", "known_error": "In our tests on over 100 crystals, our DFT code's and VASP's mean charges of an element differed by 0.01 e in the median, and by about 0.3 e at most, in perchlorates, where our DFT code's match a calculation with all the electrons."}, "notes": ["Sites are numbered by element in the order of the structure's list, and are given only where an element's atoms differ by 0.05 e or more.", "A Bader charge is not an oxidation state: in a salt it's usually smaller, and in an alloy it also counts how the atoms share the space.", "Our own script averages the atoms' charges, and gives any maximum of the density on a bond between two like atoms of a non-metal or metalloid to those atoms.", "Electrons between the atoms, as in an electride, count as an atom's unless the density has a maximum there."], "structure": {"cell": {"a": 9.172, "c": 18.114}, "sites": [["Lu", "3a", 0, 0, 0], ["Lu", "18h", 0.1254, 0.8746, 0.2041], ["Lu", "18h", 0.1275, 0.8725, 0.6402], ["Ni", "18h", 0.1325, 0.8675, 0.8971], ["In", "3b", 0, 0, 0.5]], "relaxed_in": "r²SCAN", "starting_structure": "a calculated one from the Open Quantum Materials Database"}, "values": {"mean_charges_e": {"Lu": 1.02, "Ni": -1.82, "In": -2.31}, "charges_of_unlike_sites_e": {"Lu1": 1.33, "Lu2": 1.07, "Lu3": 0.91}, "mean_basin_volumes_Å3": {"Lu": 19.9, "Ni": 23.7, "In": 39.1}}, "ground_state": {"method": "r²SCAN", "program": "our DFT code", "energy_above_hull_meV_per_atom": 9, "magnetic_order": "none"}, "run_times": {"this_property": ["Our DFT code, r²SCAN single point with Bader charges (20 atoms, 6×6×6 k-mesh): 72 s on 16 vCPUs (Intel Xeon)."]}}